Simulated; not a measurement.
{"formula": "Mg(ClO3)2·2H2O", "space_group": "P2_1/c", "property": "Seebeck coefficient against doping and temperature", "of": {"carriers": "electrons"}, "method": {"name": "Boltzmann equation at a constant relaxation time, on r²SCAN's bands with spin–orbit coupling and without rVV10", "program": "The DFT code and BoltzTraP2 26.3.1", "known_error": "In our only tests with gaps over 1 eV in r²SCAN, on three oxides and TiCoSb, whose gaps reach 2.2 eV, it fell short of all 14 measured coefficients, typically by a third. Our checks add no k-points between the lines that a note describes, so a value can occasionally be off by several times what they show, above all where many bands cross near an edge, as in a supercell."}, "notes": ["Each mass is that of one parabolic band with as many electrons and the same conductivity or Seebeck coefficient.", "The values without an axis are for grains of all orientations side by side. In so low a symmetry the axes are the conductivity's principal ones, which are found anew at each doping and temperature.", "While one sign of carrier conducts, the coefficient depends on how the relaxation time changes with energy, and not on its length. The second set of values has scattering in proportion to the density of states, which in doped crystals missed measurements by more, nearly always falling short, and sometimes had the wrong sign.", "Doping only moves the Fermi level in the static crystal's bands, which is crude at 10²¹ per cm³. Phonon drag and polarons are left out, and whether the crystal can be so doped or so heated isn't calculated.", "The remaining notes are on the crystal's structure and ground state.", "The gap in r²SCAN+rVV10 is typically 20 to 30% too narrow, by our tests."], "caution": "Some of these results are doubtful; see the notes after them.", "values": {"net_doping_per_cm3": [1e+18, 1e+19, 1e+20, 1e+21], "seebeck_coefficient_microvolt_per_K": {"300 K": [-672, -474, -279, -113], "600 K": [-771, -573, -376, -191], "900 K": [-823, -625, -427, -234]}, "seebeck_coefficient_with_scattering_by_density_of_states_microvolt_per_K": {"300 K": [-617, -419, -224, -60], "600 K": [-707, -509, -312, -129], "900 K": [-769, -571, -374, -186]}, "seebeck_coefficient_by_axis_microvolt_per_K": {"best conducting": {"300 K": [-675, -477, -282, -126], "600 K": [-785, -587, -390, -204], "900 K": [-834, -636, -438, -244]}, "second": {"300 K": [-678, -480, -286, -113], "600 K": [-772, -574, -377, -191], "900 K": [-826, -628, -430, -237]}, "third": {"300 K": [-652, -453, -257, -80], "600 K": [-731, -533, -335, -146], "900 K": [-775, -576, -378, -184]}}, "conductivity_over_relaxation_time_1e18_per_ohm_m_s": {"300 K": [0.011, 0.11, 1.1, 9.3], "600 K": [0.0085, 0.085, 0.84, 7.7], "900 K": [0.0069, 0.069, 0.69, 6.5]}, "conductivity_over_relaxation_time_by_axis_1e18_per_ohm_m_s": {"best conducting": {"300 K": [0.013, 0.13, 1.3, 12], "600 K": [0.011, 0.11, 1.1, 10], "900 K": [0.0096, 0.096, 0.96, 9.2]}, "second": {"300 K": [0.013, 0.13, 1.3, 12], "600 K": [0.01, 0.1, 1.0, 9.4], "900 K": [0.0085, 0.085, 0.85, 8.0]}, "third": {"300 K": [0.0065, 0.065, 0.63, 4.6], "600 K": [0.004, 0.04, 0.39, 3.2], "900 K": [0.0027, 0.027, 0.26, 2.3]}}, "fermi_level_above_the_conduction_band_bottom_eV": {"300 K": [-0.14, -0.08, -0.02, 0.07], "600 K": [-0.34, -0.22, -0.1, 0.04], "900 K": [-0.57, -0.39, -0.21, -0.02]}, "conductivity_mass_in_electron_masses": {"300 K": [2.6, 2.6, 2.7, 3.0], "600 K": [3.3, 3.3, 3.4, 3.7], "900 K": [4.1, 4.1, 4.1, 4.3]}, "seebeck_mass_in_electron_masses": {"300 K": [4.0, 4.0, 4.0, 4.2], "600 K": [4.3, 4.3, 4.3, 4.4], "900 K": [4.3, 4.3, 4.3, 4.3]}, "highest_power_factor_over_relaxation_time_1e10_W_per_m_K2_s": {"300 K": 12, "600 K": 28, "900 K": 36}, "doping_at_that_power_factor_per_cm3": {"300 K": 6e+20, "600 K": 1e+21, "900 K": 1e+21}, "seebeck_coefficient_at_that_power_factor_microvolt_per_K": {"300 K": -143, "600 K": -191, "900 K": -234}, "gap_of_these_bands_eV": 5.96}, "structure": {"cell": {"a": 6.223, "b": 5.328, "c": 9.78, "beta": 97.26}, "sites": [["Mg", "2a", 0, 0, 0], ["H", "4e", 0.2686, 0.1455, 0.4174], ["H", "4e", 0.3868, 0.2381, 0.0507], ["Cl", "4e", 0.2444, 0.6683, 0.2579], ["O", "4e", 0.0351, 0.6971, 0.3188], ["O", "4e", 0.1978, 0.7602, 0.6099], ["O", "4e", 0.269, 0.2078, 0.9767], ["O", "4e", 0.3939, 0.6384, 0.827]], "relaxed_in": "r²SCAN+rVV10", "starting_structure": "a calculated one from the Materials Project"}, "ground_state": {"method": "r²SCAN+rVV10", "program": "dft", "energy_above_hull_meV_per_atom": 56, "magnetic_order": "none"}, "notes_on_the_results": {"notes": ["The bands have a gap of 5.96 eV, against a gap of 5.96 eV without spin–orbit coupling.", "Within 0.3 eV of their bottom, the conduction bands have minima at a point near k = (0.5, 0.38, 0) (2 valleys), at a point near k = (0.5, 0.38, −0.5) (2 valleys, 0.12 eV higher), at Γ (one valley, 0.14 eV higher), at the zone-boundary point k = (0.5, 0.5, −0.5) (one valley, 0.17 eV higher) and further off at other points. Here k is in the reciprocal axes of the conventional cell. Valleys with a barrier of under 15 meV between them count as one. Where two bands cross, the interpolation can make the crossing look like a valley.", "The sums count the calculated bands' states within 1.2 eV of the band edges, with BoltzTraP2's limit on the Fermi function's argument (fd._FD_XMAX) set to 60. For the second set, our script finds the mean squared velocity at each energy in bins of 0.005 meV, on up to eight randomly shifted k-meshes.", "BoltzTraP2 interpolated the bands from 485 k-points that symmetry leaves distinct, and misses further points near the edges by about 2 meV. The crystal's lattice planes lie up to 9.7 Å apart, so each k-point near a band edge was put on a line of 12 across the zone, at right angles to those planes. As a check, the sums were repeated with lines of half as many, and with a Fourier series that is smoother from one line to the next, each time with other random shifts. That changes the given tables of Seebeck coefficients and conductivities by 2% or less, with a coefficient's size taken as at least 86 μV/K and at most 500.", "The highest power factor is sought among the dopings of 10¹⁷ to 10²¹ per cm³ that give the coefficient the carriers' own sign, and leave the Fermi level within 0.5 eV of the gap. At 600 and 900 K it is still rising at one of those limits."]}, "run_times": {"this_property": ["r²SCAN single point (30 atoms, 36 k-points): 16 s on 4 vCPUs (AMD EPYC).", "r²SCAN single point (30 atoms, 120 k-points): 11 s on 16 vCPUs (AMD EPYC).", "r²SCAN single point with band energies, 4 runs (30 atoms, 36 k-points): from 8 s (bands at 30 k-points) to 15 s (bands at 53 k-points) on 16 vCPUs (AMD EPYC), summing to 43 s.", "r²SCAN+SOC single point with band energies, 3 runs (30 atoms, 36 k-points): from 14 s (bands at 39 k-points) to 50 s (bands at 163 k-points) on 16 vCPUs, summing to 95 s.", "r²SCAN+SOC single point with band energies, 2 runs (30 atoms, 36 k-points, bands at 158 k-points): 55 s to 2.9 min each on 16 vCPUs (Intel Xeon).", "BoltzTraP2, band interpolation and Boltzmann transport, 3 runs (30 atoms, 18 bands): from 32 s (257 irreducible k-points) to 33 s (485 irreducible k-points) on 4 vCPUs (Intel Xeon), summing to 98 s.", "BoltzTraP2, band interpolation and search for valleys (30 atoms, 18 bands, 175 irreducible k-points): 3 s on 4 vCPUs (AMD EPYC).", "Together these used 1.8 vCPU-hours."]}}